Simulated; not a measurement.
{"formula": "La10Sn3Sb3", "space_group": "P-62m", "property": "electric field gradients and quadrupole couplings", "method": {"name": "r²SCAN", "program": "dft", "known_error": "In our tests on 74 crystals, none a known magnet or with a U, 83 quadrupole couplings lay typically 10% from the measured ones, but small ones can be far off, and in four salts with nearly degenerate d orbitals Fe's Mössbauer splittings were mostly 1.6 to 3 times too large."}, "notes": ["The gradients are for atoms at rest. Vzz is the tensor's principal value of largest size. A coupling is the size of eQVzz/h, for the isotope's tabulated quadrupole moment Q (Stone, IAEA, INDC(NDS)-0833, 2021). A site's number counts its element's sites in the structure's order.", "Spin–orbit coupling is left out, which can move the gradients at and beside Sn and Sb. In our tests it moved some heavy elements' by next to nothing, and Bi's in Bi₂Se₃ by over half.", "At La1, La2, La3 and Sn, a coarser mesh of k-points may change the gradient by up to a quarter, or by 0.04 × 10²¹ V/m² where it is small.", "The gradients are those of the magnetic state, whose order, uneven filling of the orbitals or slight distortion can give a site a gradient or an asymmetry that the structure's symmetry forbids. Where it makes a site's atoms differ, the largest is given. An NQR line leaves out the hyperfine field of that order, which would split it.", "The remaining notes are on the crystal's structure and ground state.", "r²SCAN can give a metal moments that are too large, or that the real one lacks, and can choose the wrong order."], "structure": {"cell": {"a": 9.622, "c": 6.791}, "sites": [["La", "3f", 0.259, 0, 0], ["La", "3g", 0.74, 0, 0.5], ["La", "4h", "1/3", "2/3", 0.2485], ["Sn", "3f", 0.6158, 0, 0], ["Sb", "3g", 0.3821, 0, 0.5]], "relaxed_in": "r²SCAN", "starting_structure": "a calculated one from the Alexandria database"}, "values": {"sites": {"La1": {"Vzz_1e21_V_per_m2": -11.2, "asymmetry": 0.1, "isotope": "139La", "quadrupole_coupling_size_MHz": 55.8, "highest_NQR_line_MHz": 11.9}, "La2": {"Vzz_1e21_V_per_m2": -6.34, "asymmetry": 0.42, "isotope": "139La", "quadrupole_coupling_size_MHz": 31.6, "highest_NQR_line_MHz": 6.65}, "La3": {"Vzz_1e21_V_per_m2": 10.7, "asymmetry": 0.0, "isotope": "139La", "quadrupole_coupling_size_MHz": 53.3, "highest_NQR_line_MHz": 11.4}, "Sn": {"Vzz_1e21_V_per_m2": 7.19, "asymmetry": 0.63}, "Sb": {"Vzz_1e21_V_per_m2": 6.67, "asymmetry": 0.37, "Vzz_axis": "along c", "isotope": "121Sb", "quadrupole_coupling_size_MHz": 87.6, "highest_NQR_line_MHz": 25.6}}}, "ground_state": {"method": "r²SCAN", "program": "dft", "energy_above_hull_meV_per_atom": 8, "magnetic_order": "ferromagnetic"}, "notes_on_the_results": {"notes": ["By Löwdin's projections, Sb's p orbital along the axis of Vzz holds 1.25 electrons, and the two across it 1.27 each on average. These counts move charge from anions to cations, so they compare only between sites with like neighbours, and to about 0.03 electron. In our tests an imbalance of under 0.2 electron followed the gradient poorly."]}, "run_times": {"this_property": ["r²SCAN single point with electric field gradients, 2 runs (16 atoms, spin-polarised): 8.1 min (200 k-points) and 14 min (490 k-points) on 16 vCPUs (AMD EPYC).", "r²SCAN single point (16 atoms, 200 k-points, spin-polarised): 8.7 min on 16 vCPUs (AMD EPYC).", "Together these used 8.3 vCPU-hours."]}}